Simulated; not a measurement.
{"formula": "TmIr2", "space_group": "Fd-3m", "property": "surface energy and work function", "of": {"face": "(3 1 1)", "terminations": ["Tm, with 3 Ir at 0.28 Å beneath it as cut", "Ir, with Tm at 0.85 Å beneath it as cut"]}, "method": {"name": "r²SCAN on a slab", "program": "our DFT code", "known_error": "In our r²SCAN tests, work functions were 0.2 eV too low on average and up to 0.7 (37 faces of 16 crystals), and five elements' mean surface energies within 21% of measurement; compounds' are untested."}, "notes": ["The surface stress is rough: in our test on one face of a metal, it went from 0.8 to 1.9 N/m with the mesh and the thickness.", "The cut breaks 32.4 Tm–Ir (3.10 Å), 15.1 Ir–Ir (2.64 Å) and 6.5 Tm–Tm (3.24 Å) bonds per nm², for the two new faces together.", "The slab's two sides differ, so its energy and stress are their means, and any pair of numbers is in the order of the terminations.", "The slab is bare and stoichiometric. A learned potential (PET-OMat) chose its cut and starting positions, from which r²SCAN relaxed it, with its middle held. A reconstruction may have been missed, and no other thickness was tried.", "The values leave out spin–orbit coupling.", "The remaining notes are on the crystal's structure and ground state.", "A real form can lie above another if it is made at high pressure or temperature. DFT can also misrank two forms, as r²SCAN puts rutile above anatase, and hcp Co above bcc.", "Tm is calculated as trivalent, with its 4f electrons held in the core, so their moment and levels are left out. Its PAW file is pslibrary's, regenerated with an added f projector that was set by agreement with VASP.", "The ground state's values with spin–orbit coupling are our DFT code's without it, plus the changes that VASP finds in r²SCAN, since our DFT code can't add it with our PAW files that hold 4f electrons in the core."], "caution": "The crystal's structure or ground state is in some doubt; see the notes after the results.", "values": {"mean_surface_energy_J_per_m2": 2.21, "work_function_eV": [4.0, 4.26], "mean_tensile_surface_stress_averaged_over_directions_N_per_m": 2.7, "outer_atoms_move_out_from_slab_middle_A": [{"Tm": -0.12}, {"Ir": -0.28}]}, "structure": {"origin_choice": 2, "cell": {"a": 7.478}, "sites": [["Tm", "8a", 0.125, 0.125, 0.125], ["Ir", "16d", 0.5, 0.5, 0.5]], "relaxed_in": "r²SCAN", "starting_structure": "a measured one from the Crystallography Open Database", "slab": {"atoms": 30, "thickness_A": 11.3, "surface_cell": {"a": 5.29, "b": 9.16, "gamma": 106.8}}}, "ground_state": {"method": "r²SCAN", "program": "our DFT code", "energy_above_hull_meV_per_atom": 14, "magnetic_order_without_4f_moments": "none"}, "notes_on_the_results": {"notes": ["Another cut of this face gives 2.18 J/m².", "The remaining notes are on the crystal's structure and ground state.", "The crystal lies 14 meV per atom above another structure of this formula, one from OQMD in space group P6_3/mmc.", "Spin–orbit coupling takes the ground state's density of states at the Fermi level from 0.54 to 0.65 per eV per atom."]}, "run_times": {"this_property": ["The learned potential PET-OMat, first guess at the structure, which DFT may not use (6 atoms): 8 s on 4 vCPUs (Intel Xeon).", "The learned potential PET-OMat, screening and relaxations of candidate slabs, 3 runs (at most 112 atoms): from 40 s (1 face) to 2.0 min (7 faces) on 16 vCPUs, summing to 3.4 min.", "Our DFT code, r²SCAN relaxation in a fixed cell, 6 runs (cell with vacuum): from 31 s (24 atoms, 49 k-points, 5 steps) to 1.7 min (30 atoms, 28 k-points, 6 steps) on 16 vCPUs (AMD EPYC), summing to 7.2 min.", "Our DFT code, r²SCAN single point, 7 runs: from 33 s (24 atoms, 121 k-points, cell with vacuum) to 1.8 min (30 atoms, 66 k-points, cell with vacuum) on 16 vCPUs (AMD EPYC), summing to 8.5 min.", "Our DFT code, r²SCAN single point, 2 runs (6 atoms): 55 s (1,936 k-points) and 91 s (1,914 k-points) on 4 vCPUs (AMD EPYC).", "Our DFT code, r²SCAN relaxation in a fixed cell, 2 runs (cell with vacuum, 6 steps): 2.0 min (60 atoms, 21 k-points) and 2.1 min (48 atoms, 28 k-points) on 16 vCPUs.", "Our DFT code, r²SCAN single point (60 atoms, 44 k-points, cell with vacuum): 7 s on one H100 GPU.", "Our DFT code, r²SCAN single point, 2 runs: 3.5 min (12 atoms, 1,276 k-points) and 5.8 min (48 atoms, 66 k-points, cell with vacuum) on 16 vCPUs (Intel Xeon).", "Our DFT code, r²SCAN single point, 3 runs: from 32 s (6 atoms, 2,178 k-points) to 5.2 min (12 atoms, 1,056 k-points) on 4 vCPUs, summing to 7.5 min.", "Together these used 9.4 vCPU-hours and 7 s of an H100.", "These runs were for 8 cuts of its faces together."]}}